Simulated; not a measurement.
{"material": "amorphous SiO₂/largely crystalline HfO₂ with an oxide layer of Pa", "family": "dipole layers between amorphous silica and largely crystalline hafnia", "design": {"dopant": "Pa", "codopant": null, "share": 50}, "added_cations_1e14_per_cm2": {"Pa": 7.26}, "method": "Learned potentials made this structure. NEP89 quenched the two films, and PET-MAD relaxed them, and then, with every mass set to 25 u, melted the middle of the stack at 5000 K, held it at 3200 K for 4.5 ps, cooled it to 1400 K in 9 ps and then to 100 K, and relaxed it. r²SCAN at 500 eV (PAW, Γ point, dipole correction) then relaxed it for up to 12 steps, towards 0.12 eV/Å. Atoms tagged 0 stayed where the potentials put them, and those tagged 2 moved as one body. The undoped stacks' and crystalline oxides' values were calculated beforehand in the DFT code, with the same PAW files. A threshold shift is the vacuum step of a blank, which is the same stack with a layer of HfO₂, less this stack's.", "check_against_measurements": "This method missed its check: for six elements, differences between mean shifts were 0.32 V off, where 0.25 was allowed and predicting no change gives 0.44. That supports a large change's direction, and not its size. The other quantities are unchecked. No measured shift was compared for Pa.", "limits": "There is no silicon channel, gate metal or fixed charge, and the layer was put at the interface by hand. The potentials have no explicit long-range electrostatics. PET-MAD's energies favour large dipoles more than r²SCAN's do, so it probably exaggerates differences between layers. The slab's free faces can set its gap. The melt's height is fixed by an assumed volume for each oxide, which the added thickness mostly repeats.", "note": "This is one small glass. Its step scatters from glass to glass by 0.6 to 1.2 V, depending on the layer, so only the mean of many is a prediction. A state's shares are as the DFT code divides it among the atoms, and another division would give other shares.", "zero_of_the_shifts": "The blank only adds HfO₂ to HfO₂, which should shift nothing, yet its vacuum step lies 0.26 ± 0.05 V from that of the stack with no layer, for an unknown cause. So the zero of these shifts is unsure by about that much, and those from the blank were mostly more negative than the measured ones.", "threshold_shift_of_all_cells_V": {"mean": -0.263, "standard_error": 0.056, "cells": 127, "mean_from_the_stack_with_no_layer": 0.001}, "r2SCAN": {"vacuum_step_hafnia_less_silica_eV": -1.386, "slab_gap_eV": 2.75, "highest_filled_state_shares": {"Si": 0.02, "O": 0.94, "Hf": 0.02, "Pa": 0.03}, "lowest_empty_state_shares": {"Si": 0.0, "O": 0.08, "Hf": 0.0, "Pa": 0.91}, "threshold_shift_V": -0.154, "largest_force_left_eV_per_angstrom": 5.025, "dopants": {"Pa": {"effective_coordination_number": 5.25, "oxygen_bond_angstrom": 2.179, "share_of_its_oxygens_on_Si": 0.43, "share_of_its_oxygens_on_Hf": 0.57}}, "Si_O_Si_bridges": 38, "oxygens_on_one_Si": 21, "O_O_bonds": 0}, "structure_from_the_learned_potentials": {"cell_angstrom": [10.5, 10.5, 30.0], "elements": "Si O Si O O O O Si Si Si O Si Si O O O O O Si O O O Si Si O O Si O O Si Si O Si O O O O O Si O O Si O O O O O Si Si O O O O Si Si O O O O O O Si Si O O O O Si O Si O O O Hf Hf O Hf Hf O Hf Hf O O O O O O O O O Hf Hf Hf O O O O O O O Hf Hf Hf Hf O O O O Hf O O O Hf O O Hf O O O O O Hf O O O O O Hf O O O O Hf O Hf Hf Hf Hf O O O O O Hf O O O O Pa Pa O O Pa O O O O O Pa O O Pa Pa O Pa O Pa O O O O O", "tags": "1111100100001101100111010101011000010011100001010010110000011100101110112221112112112111112221111212111212121111121222121121221211121111121112211111111111111111111111111111", "positions_angstrom": [[6.133, 6.171, 9.515], [2.818, 1.385, 15.14], [0.562, 6.936, 10.018], [10.474, 2.337, 11.247], [9.681, 0.171, 10.008], [4.228, 0.771, 5.992], [3.615, 0.023, 8.346], [3.264, 7.941, 13.733], [8.544, 1.323, 6.108], [1.654, 8.799, 6.612], [7.317, 7.693, 6.089], [6.32, 3.353, 6.144], [3.21, 4.651, 16.734], [7.111, 0.214, 9.615], [10.498, 6.438, 8.533], [3.383, 5.194, 10.632], [9.914, 7.664, 10.896], [3.289, 8.769, 6.443], [4.272, 9.977, 6.961], [6.917, 6.593, 10.855], [7.12, 0.853, 12.184], [1.78, 7.411, 14.166], [1.027, 1.058, 5.823], [6.422, 3.215, 9.158], [3.034, 5.487, 8.009], [5.775, 2.248, 10.277], [7.544, 6.204, 6.731], [3.061, 9.392, 12.98], [8.376, 9.32, 7.972], [6.228, 0.796, 10.816], [3.359, 5.338, 12.238], [3.107, 3.1, 7.118], [0.102, 6.146, 6.953], [7.594, 2.522, 5.559], [7.888, 10.376, 5.692], [7.382, 8.831, 12.971], [9.104, 5.886, 6.424], [1.35, 9.315, 8.153], [0.345, 0.752, 11.021], [4.347, 7.96, 14.896], [5.694, 4.622, 9.41], [2.081, 4.222, 7.653], [1.308, 1.248, 7.428], [0.946, 4.78, 6.646], [2.177, 1.953, 5.045], [0.499, 0.115, 12.479], [8.712, 1.345, 7.752], [4.073, 0.088, 12.554], [7.343, 9.203, 6.692], [6.665, 4.953, 6.151], [3.316, 1.495, 12.52], [1.139, 9.95, 5.565], [4.919, 10.392, 11.168], [3.308, 6.274, 9.427], [8.544, 0.18, 8.876], [5.803, 9.532, 7.084], [6.145, 2.661, 7.622], [0.892, 7.412, 6.303], [7.179, 6.339, 8.31], [2.433, 4.3, 15.372], [1.162, 3.641, 8.869], [6.865, 10.314, 13.432], [2.012, 0.276, 8.54], [4.918, 3.121, 5.307], [2.124, 7.364, 9.772], [10.025, 1.533, 5.463], [1.683, 0.658, 10.064], [0.364, 7.665, 14.859], [8.026, 3.436, 9.419], [3.613, 2.255, 5.818], [4.753, 7.014, 9.306], [7.518, 0.25, 14.824], [1.952, 9.533, 23.106], [8.958, 7.861, 24.237], [0.218, 5.425, 22.628], [5.241, 10.49, 13.73], [8.98, 2.52, 21.989], [3.087, 3.01, 13.818], [8.967, 4.435, 23.134], [3.826, 3.088, 19.099], [5.503, 7.838, 20.477], [7.208, 6.616, 24.364], [7.291, 6.113, 20.655], [7.127, 0.947, 21.796], [5.456, 1.469, 23.811], [10.475, 9.962, 17.822], [6.882, 5.409, 16.641], [5.129, 1.843, 20.072], [5.404, 4.322, 19.229], [4.085, 5.986, 16.657], [3.699, 0.134, 23.644], [7.2, 0.133, 23.655], [5.455, 7.87, 24.23], [3.769, 8.787, 20.955], [4.434, 4.43, 13.032], [2.094, 1.918, 20.0], [3.681, 3.558, 21.44], [3.71, 9.056, 24.947], [1.5, 7.082, 18.663], [8.958, 1.465, 23.827], [7.554, 0.031, 19.972], [1.627, 8.844, 17.502], [5.032, 7.839, 16.799], [3.718, 5.428, 22.627], [3.682, 6.248, 20.671], [1.957, 1.469, 23.809], [7.276, 8.676, 20.947], [1.947, 6.962, 22.43], [6.93, 5.356, 18.704], [3.64, 0.932, 21.833], [0.214, 6.359, 20.7], [5.079, 2.676, 14.581], [1.925, 2.51, 22.003], [5.468, 4.442, 23.124], [8.571, 3.607, 14.718], [0.197, 0.131, 23.654], [5.448, 6.962, 22.424], [3.708, 6.614, 24.367], [7.89, 0.437, 17.941], [0.204, 9.051, 24.955], [10.332, 4.534, 16.38], [3.782, 0.098, 19.9], [7.197, 9.054, 24.955], [3.677, 1.153, 18.122], [1.967, 4.439, 23.125], [0.208, 6.61, 24.373], [7.226, 3.492, 21.62], [7.223, 5.426, 22.626], [0.2, 3.57, 21.522], [0.103, 2.167, 18.094], [5.432, 9.928, 16.59], [5.457, 9.534, 23.095], [0.945, 0.397, 14.465], [3.6, 8.622, 17.944], [0.276, 0.692, 19.556], [8.934, 7.59, 20.478], [5.474, 2.531, 21.989], [1.954, 7.865, 24.235], [9.411, 9.533, 20.104], [5.894, 7.14, 18.631], [0.305, 0.991, 21.788], [8.961, 6.958, 22.429], [8.952, 9.529, 23.109], [2.218, 7.571, 20.501], [7.297, 8.178, 16.432], [2.265, 4.488, 18.115], [4.237, 3.382, 17.042], [10.086, 9.062, 14.559], [10.459, 4.334, 14.002], [0.119, 5.479, 18.199], [8.956, 6.809, 18.619], [8.944, 1.632, 20.108], [8.928, 2.53, 17.045], [3.611, 6.896, 12.545], [6.9, 2.678, 16.551], [9.905, 0.974, 15.683], [0.363, 7.4, 16.469], [7.04, 5.951, 13.726], [4.735, 1.189, 16.174], [1.853, 9.604, 15.716], [9.141, 4.822, 12.144], [8.63, 9.596, 16.341], [6.44, 4.348, 14.989], [9.9, 6.517, 14.136], [8.32, 6.972, 12.393], [0.719, 5.511, 10.779], [9.968, 4.005, 10.125], [8.698, 4.201, 18.528], [1.981, 4.585, 12.812], [0.859, 2.506, 13.949], [1.8, 9.662, 19.628], [5.626, 9.815, 19.599]]}, "structure_after_r2SCAN": {"cell_angstrom": [10.5, 10.5, 30.0], "elements": "Si O Si O O O O Si Si Si O Si Si O O O O O Si O O O Si Si O O Si O O Si Si O Si O O O O O Si O O Si O O O O O Si Si O O O O Si Si O O O O O O Si Si O O O O Si O Si O O O Hf Hf O Hf Hf O Hf Hf O O O O O O O O O Hf Hf Hf O O O O O O O Hf Hf Hf Hf O O O O Hf O O O Hf O O Hf O O O O O Hf O O O O O Hf O O O O Hf O Hf Hf Hf Hf O O O O O Hf O O O O Pa Pa O O Pa O O O O O Pa O O Pa Pa O Pa O Pa O O O O O", "tags": "1111100100001101100111010101011000010011100001010010110000011100101110112221112112112111112221111212111212121111121222121121221211121111121112211111111111111111111111111111", "positions_angstrom": [[6.213, 6.16, 9.574], [2.693, 1.021, 15.034], [0.623, 6.952, 9.996], [10.435, 2.31, 11.176], [9.714, 0.124, 9.954], [4.228, 0.771, 5.992], [3.615, 0.023, 8.346], [3.208, 7.702, 13.479], [8.544, 1.323, 6.108], [1.654, 8.799, 6.612], [7.317, 7.693, 6.089], [6.32, 3.353, 6.144], [2.883, 4.552, 16.619], [7.14, 0.186, 9.659], [10.498, 6.438, 8.533], [3.392, 4.99, 10.502], [10.003, 7.691, 10.904], [3.289, 8.769, 6.443], [4.272, 9.977, 6.961], [7.104, 6.563, 10.865], [7.015, 0.842, 12.224], [1.727, 7.115, 13.832], [1.027, 1.058, 5.823], [6.456, 3.199, 9.154], [3.034, 5.487, 8.009], [5.787, 2.231, 10.267], [7.544, 6.204, 6.731], [3.007, 9.174, 12.766], [8.376, 9.32, 7.972], [6.196, 0.772, 10.804], [3.364, 5.102, 12.104], [3.107, 3.1, 7.118], [0.102, 6.146, 6.953], [7.594, 2.522, 5.559], [7.888, 10.376, 5.692], [7.247, 8.792, 12.912], [9.104, 5.886, 6.424], [1.35, 9.315, 8.153], [0.339, 0.75, 10.951], [4.255, 7.679, 14.674], [5.775, 4.613, 9.484], [2.081, 4.222, 7.653], [1.308, 1.248, 7.428], [0.946, 4.78, 6.646], [2.177, 1.953, 5.045], [0.427, 0.035, 12.381], [8.712, 1.345, 7.752], [3.968, -0.062, 12.424], [7.343, 9.203, 6.692], [6.665, 4.953, 6.151], [3.169, 1.327, 12.424], [1.139, 9.95, 5.565], [4.893, 10.336, 11.082], [3.357, 6.217, 9.433], [8.544, 0.18, 8.876], [5.803, 9.532, 7.084], [6.145, 2.661, 7.622], [0.892, 7.412, 6.303], [7.179, 6.339, 8.31], [2.172, 4.19, 15.204], [1.152, 3.643, 8.867], [6.721, 10.246, 13.409], [2.012, 0.276, 8.54], [4.918, 3.121, 5.307], [2.192, 7.336, 9.765], [10.025, 1.533, 5.463], [1.707, 0.663, 10.063], [0.483, 7.701, 14.758], [8.06, 3.406, 9.402], [3.613, 2.255, 5.818], [4.805, 6.964, 9.413], [7.25, 0.152, 14.874], [1.716, 9.204, 22.85], [8.722, 7.532, 23.98], [-0.017, 5.096, 22.372], [5.085, 10.369, 13.648], [8.739, 2.209, 21.76], [2.983, 2.795, 13.77], [8.731, 4.106, 22.878], [3.589, 2.852, 18.885], [5.294, 7.575, 20.283], [6.972, 6.287, 24.108], [7.061, 5.82, 20.37], [6.898, 0.636, 21.546], [5.22, 1.14, 23.555], [10.365, 9.73, 17.579], [6.164, 5.41, 16.335], [4.9, 1.571, 19.823], [5.211, 4.048, 19.042], [3.454, 6.034, 16.651], [3.463, -0.195, 23.387], [6.964, -0.196, 23.399], [5.219, 7.541, 23.974], [3.58, 8.538, 20.721], [4.443, 4.262, 12.991], [1.874, 1.625, 19.736], [3.442, 3.264, 21.179], [3.474, 8.727, 24.69], [1.262, 6.898, 18.526], [8.722, 1.136, 23.571], [7.361, -0.249, 19.722], [1.471, 8.529, 17.374], [4.88, 7.552, 16.594], [3.483, 5.099, 22.371], [3.449, 5.974, 20.43], [1.721, 1.14, 23.553], [7.066, 8.411, 20.751], [1.711, 6.633, 22.174], [6.64, 5.097, 18.381], [3.418, 0.626, 21.578], [-0.082, 5.992, 20.412], [4.902, 2.488, 14.518], [1.707, 2.178, 21.76], [5.233, 4.113, 22.868], [8.399, 3.427, 14.535], [-0.038, -0.198, 23.398], [5.213, 6.632, 22.168], [3.472, 6.285, 24.111], [7.754, 0.215, 17.643], [-0.032, 8.722, 24.699], [10.141, 4.249, 16.196], [3.596, -0.185, 19.568], [6.962, 8.725, 24.699], [3.551, 0.98, 17.842], [1.732, 4.11, 22.869], [-0.027, 6.281, 24.117], [6.992, 3.179, 21.378], [6.987, 5.097, 22.37], [-0.028, 3.228, 21.3], [-0.178, 1.935, 17.891], [5.067, 9.639, 16.363], [5.221, 9.205, 22.838], [0.83, 0.289, 14.301], [3.402, 8.536, 17.802], [0.067, 0.437, 19.323], [8.681, 7.297, 20.245], [5.241, 2.206, 21.745], [1.718, 7.536, 23.979], [9.184, 9.235, 19.81], [5.629, 6.886, 18.447], [0.088, 0.654, 21.534], [8.725, 6.629, 22.172], [8.716, 9.2, 22.853], [2.028, 7.344, 20.323], [7.064, 8.025, 16.273], [1.906, 4.284, 17.966], [3.936, 3.319, 16.878], [9.696, 8.686, 14.202], [10.468, 4.274, 13.947], [-0.146, 5.301, 18.006], [8.711, 6.61, 18.342], [8.718, 1.346, 19.885], [8.737, 2.31, 16.754], [3.653, 6.671, 12.318], [6.692, 2.7, 16.38], [9.75, 0.667, 15.461], [0.199, 7.117, 16.315], [7.15, 5.883, 13.662], [4.755, 0.991, 16.013], [1.296, 8.946, 15.299], [9.23, 4.809, 12.096], [8.54, 9.297, 16.156], [6.385, 4.21, 14.644], [9.996, 6.325, 14.063], [8.452, 7.056, 12.444], [0.762, 5.519, 10.739], [9.99, 4.042, 10.123], [8.446, 4.022, 18.187], [2.009, 4.316, 12.645], [0.771, 2.366, 13.914], [1.586, 9.409, 19.441], [5.457, 9.547, 19.348]]}, "run_times": ["melt and quench of 2 cells with the learned potential PET-MAD, 64 runs (172 atoms): 2,159 to 5,336 s each on 4 vCPUs (AMD EPYC, Intel Xeon).", "r²SCAN relaxation, 128 runs (172 atoms): 265 to 5,356 s each on 16 vCPUs (AMD EPYC, Intel Xeon).", "HSE06 single point, 4 runs (172 atoms): 489 to 1,378 s each on 16 vCPUs (AMD EPYC, Intel Xeon)."]}